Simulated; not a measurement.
{"formula": "AgZnPO4", "space_group": "I-4", "property": "elastic stiffness", "method": {"name": "r²SCAN, from the stresses under strains of about 1% with the atoms relaxed, at 0 K", "program": "dft", "known_error": "In our tests of r²SCAN on semiconductors and insulators without moments, the bulk modulus was typically 6% from the measured one (167 crystals), and the shear modulus 4%, mostly too high (57)."}, "notes": ["The constants are the independent ones, in Voigt's notation, with x along a and y in the plane of a and b.", "The first three moduli are a polycrystal's, as Hill's means of Reuss's and Voigt's bounds, and they give the sound speeds and the Debye temperature. The hydrostatic bulk modulus is a single crystal's, in the limit of zero pressure. The minimum conductivity is Cahill's estimate of what vibrations alone would carry in the same solid fully disordered, at high temperature, and isn't the crystal's.", "An elastically stable crystal can still have unstable vibrations.", "The remaining notes are on the crystal's structure and ground state.", "r²SCAN puts Cu's and Ag's filled d levels too high, so such a compound's gap is typically 0.8 to 1.5 eV too narrow, and can close."], "structure": {"cell": {"a": 5.139, "c": 7.519}, "sites": [["Ag", "2a", 0, 0, 0], ["Zn", "2b", 0, 0, 0.5], ["P", "2c", 0, 0.5, 0.25], ["O", "8g", 0.1371, 0.2923, 0.3649]], "relaxed_in": "r²SCAN", "starting_structure": "a calculated one from the Alexandria database"}, "values": {"bulk_modulus_GPa": 81.6, "shear_modulus_GPa": 17.3, "young_modulus_GPa": 48.5, "poisson_ratio": 0.4, "elastically_stable": true, "elastic_constants_GPa": {"C11": 109, "C12": 66.2, "C13": 74.1, "C33": 89.6, "C44": 19.8, "C66": 19.8, "C16": 0.1}, "density_g_per_cm3": 4.49, "hydrostatic_bulk_modulus_GPa": 81.4, "bulk_modulus_bounds_GPa": [81.4, 81.8], "shear_modulus_bounds_GPa": [16.5, 18.1], "universal_anisotropy_index": 0.48, "bulk_over_shear_modulus": 4.71, "young_moduli_along_x_y_z_GPa": [47.3, 47.3, 27.0], "linear_compressibilities_along_x_y_z_per_TPa": [3.28, 3.28, 5.74], "longitudinal_sound_speed_km_per_s": 4.83, "transverse_sound_speed_km_per_s": 1.96, "mean_sound_speed_km_per_s": 2.22, "debye_temperature_K": 274, "minimum_lattice_thermal_conductivity_W_per_m_K": 0.83}, "ground_state": {"method": "r²SCAN", "program": "dft", "energy_above_hull_meV_per_atom": 9, "magnetic_order": "none"}, "notes_on_the_results": {"notes": ["The remaining notes are on the crystal's structure and ground state.", "The crystal lies 9 meV per atom above another structure of this formula, a measured one (COD 2228075) in space group P2_1/c."]}, "run_times": {"this_property": ["r²SCAN relaxation in a fixed cell for the elastic constants, 4 runs (7 atoms, 6×6×6 k-mesh): from 6 s (5 steps) to 22 s (6 steps) on 16 vCPUs, summing to 50 s.", "r²SCAN relaxation in a fixed cell for the elastic constants (7 atoms, 6×6×6 k-mesh, 1 step): 7 s on 4 vCPUs (Intel Xeon).", "Together these used 14 vCPU-minutes."]}}